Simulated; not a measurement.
{"formula": "C10H14CoN8O2", "space_group": "P-1", "property": "band gap", "method": {"name": "HSE06, without phonons or spin–orbit coupling", "program": "dft", "known_error": "In our tests on 44 magnetic insulators of 3d metals, HSE06 missed the measured gap, mostly an edge of absorption, by 0.7 eV on average, and was usually too wide."}, "notes": ["Whether the gap is direct is judged in the zone of the magnetic cell, which is twice as large as the crystal's primitive cell and folds its bands.", "Excitations within a partly filled d shell can absorb light far below this gap.", "The remaining notes are on the crystal's structure and ground state.", "r²SCAN+rVV10 can choose the wrong magnetic order, or give one to a crystal that really has none."], "structure": {"cell": {"a": 6.21, "b": 7.332, "c": 8.101, "alpha": 101.73, "beta": 105.94, "gamma": 100.51}, "sites": [["Co", "1a", 0, 0, 0], ["C", "2i", 0.1539, 0.8078, 0.5353], ["C", "2i", 0.2146, 0.6447, 0.9046], ["C", "2i", 0.2352, 0.3341, 0.8788], ["C", "2i", 0.4434, 0.1223, 0.288], ["C", "2i", 0.4333, 0.6867, 0.4036], ["O", "2i", 0.2357, 0.1231, 0.2607], ["N", "2i", 0.1723, 0.7903, 0.956], ["N", "2i", 0.2091, 0.1818, 0.9052], ["N", "2i", 0.273, 0.4942, 0.8361], ["N", "2i", 0.39, 0.7943, 0.5573], ["H", "2i", 0.0395, 0.6643, 0.5037], ["H", "2i", 0.096, 0.8719, 0.4259], ["H", "2i", 0.1454, 0.896, 0.6574], ["H", "2i", 0.3831, 0.3061, 0.5636], ["H", "2i", 0.335, 0.5361, 0.3651], ["H", "2i", 0.378, 0.7472, 0.291], ["H", "2i", 0.5019, 0.0489, 0.1829]], "relaxed_in": "r²SCAN+rVV10", "starting_structure": "a measured one from the Crystallography Open Database"}, "values": {"band_gap_eV": 4.35, "gap_type": "indirect, but nearly direct", "least_direct_gap_eV": 4.38}, "ground_state": {"method": "r²SCAN+rVV10", "program": "dft", "energy_above_hull_meV_per_atom": 226, "band_gap_eV": 1.63, "magnetic_order": "antiferromagnetic"}, "notes_on_the_results": {"notes": ["The remaining notes are on the crystal's structure and ground state.", "Its volume ends 8% smaller and its cell's c ends 6% shorter than in the measured structure from which it began. The calculation leaves out thermal and zero-point expansion."]}, "run_times": {"this_property": ["HSE06 single point with band energies (70 atoms, 18 k-points, bands at 7 k-points, spin-polarised): 2.7 min on 32 vCPUs (AMD EPYC)."]}}